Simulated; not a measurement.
{"material": "anatase TiO₂ with 1 Pb for Ti and 1 O vacancy in 8 formula units, in the lowest arrangement found, stress-free", "wanted": "its permittivity, soft modes and gap, as a capacitor's dielectric", "series": ["anatase TiO₂ with 1 M for Ti and 1 O vacancy in 8 formula units, in the lowest arrangement found, stress-free: M changes", "anatase TiO₂ with n times 1 Pb for Ti and 1 O vacancy, in the lowest arrangement found, stress-free: the share changes", "anatase TiO₂ with 1 Pb for Ti in 8 formula units, made neutral, in the lowest arrangement found, stress-free: what makes it neutral changes"], "method": "Plane-wave PAW DFT in VASP 6.6.1 (a patched build, r10 and r13), at 0 K and without spin, in a neutral periodic cell, Ti₇PbO₁₅. It has a cutoff of 600 eV, mostly the GW potentials, a correction for Pulay stress, and 8 k-points, moved a quarter of a step off Γ. The learned potential PET-MAD relaxed all 5 distinct arrangements of the added and missing atoms. It then searched for distortions from 184 shaken starts, and PBEsol relaxed its lowest 5 minima and went on from the lowest. The arrangements had two searches, of which the second and longer favoured symmetric ones, and replaced the first only if PBEsol put it 3 meV per formula unit lower. Each functional relaxed the atoms and the lattice itself, and went on downhill wherever a vibration at Γ was unstable, alone or with a strain, whose stiffness was taken from the learned potential. So only distortions with this cell's period were tried. PBEsol had put 2 other forms of the anatase cell, with up to 7.8% less volume, within 19 meV per formula unit of its own, so r²SCAN+rVV10 and the LDA then relaxed them too. Since the functionals then had different forms of the anatase cell, r²SCAN+rVV10, PBEsol and the LDA each relaxed another functional's form too. That gave no minimum of this phase over 0.5 meV per formula unit below the one that each functional already had, which may be such a form itself. Each functional's values are for the lowest minimum of this phase that it reached, to within 0.5 meV per formula unit, and any force constants that it takes from PBEsol are for PBEsol's own relaxation of that form or of its start. Force constants are by central differences: along all 66 directions in PBEsol, and along the soft and polar ones (14 in r²SCAN+rVV10 and 16 in the LDA) in the others, with PBEsol's between the rest. Optical permittivities and Born charges are by perturbation theory, which VASP doesn't have for meta-GGAs. So each permittivity that is labelled r²SCAN+rVV10 has that functional's structure and forces, but PBEsol's optical part and Born charges on that structure. For fields of 1 MV/cm, the atoms are relaxed at fixed strain under the field's forces on their zero-field Born charges, with the symmetry that the field leaves. Gaps are on a finer mesh through Γ. A hybrid's is for the r²SCAN+rVV10 structure, as PBEsol's gap there plus the hybrid's change from it on a coarse mesh. The dielectric-dependent hybrid is PBE0 with its share of exact exchange set to 1 over PBEsol's mean optical permittivity there.", "definitions": "Permittivities are relative and at fixed strain, for one domain with classical ions at 0 K, and have no part from moving walls, hopping defects or carriers. a, b and c are the conventional axes of the ideal anatase structure, as this cell deforms them. Where it shears them, values along a, b and c are along the three perpendicular directions that lie nearest to them. A mean is a third of the trace. A numerical range is for every force constant being 0.1 eV/Å² stiffer or softer, and a permittivity is given as over a value where a direction that carries a dipole is too flat to resolve. The permittivity between two fields is the change in electric displacement over the change in field, each applied to the relaxed cell. An axis's soft mode is the lowest transverse vibration that gives at least a tenth of the ions' permittivity along it, or else the one that gives most. Where several give about a tenth, a slight change in the forces can change which that is. A negative frequency is an imaginary one. A polar distortion is one that allows a polarisation which the ions on their ideal sites wouldn't, and may be only a dopant's off-centring. Shifts are from the nearest ideal sites, less the anions' mean shift. Their polarisation has no part from the electrons, and includes that of the atoms that move around a dopant or vacancy, which isn't ferroelectricity. Space groups hold within 0.012 Å, and coordinations are Hoppe's effective ones. A cell's framework is the bonds of the cations on Ti's sites, up to 1.3 times each one's mean length. The cell counts as its phase while it keeps most of the ideal framework's bonds, gains few others, and keeps roughly its shape, so it may be tilted, distorted, or rebuilt around a dopant.", "known_errors": ["Against measurements, where the first method is judged by marks that were set beforehand. In these checks alone, a cell with any polar distortion counts as having a 1/ε of 0, since none of the measured crystals is ferroelectric.", "1/ε of rutile, anatase, SnO₂ and GeO₂ at room temperature, in r²SCAN+rVV10, PBEsol and the LDA: 7 values are off by a mean 27%, 31% and 21%, or with signs −23%, −31% and −19% (mark 20%). That misses.", "1/ε of rutile, titanates and BaZrO₃ under 50 K, in r²SCAN+rVV10, PBEsol and the LDA: 6 values are off by a mean 32%, 49% and 31%, or with signs −27%, −49% and −2.7% (mark 20%). That misses.", "1/ε between undoped oxides or their axes, in r²SCAN+rVV10, PBEsol and the LDA: 20 changes are off by 23%, 24% and 26% of their mean size (mark 50%); the sign is right in 20, 20 and 20 of 20 (mark 80%). That passes. Scored again afterwards, with each polar cell's own permittivity: 20 changes are off by 24%, 26% and 26% of their mean size; the sign is right in 20, 19 and 20 of 20.", "1/ε with doping or alloying, in rutile, perovskites and MgO, where Al in rutile has only a sign, in r²SCAN+rVV10, PBEsol and the LDA: 7 changes are off by 132%, 122% and 136% of their mean size (mark 50%); the sign is right in 8, 5 and 7 of 10 (mark 80%). That misses. Scored again afterwards, with each polar cell's own permittivity: 7 changes are off by 62%, 72% and 63% of their mean size; the sign is right in 8, 6 and 7 of 10.", "SrTiO₃'s permittivity between ±1 MV/cm at room temperature, from a fit that is probably extrapolated, and which of two directions in rutile a field lowers more, in r²SCAN+rVV10, PBEsol and the LDA: 1 value is off by 39%, 54% and 17%, or with signs 39%, 54% and 17% (mark 30%); the sign is right in 1, 1 and 1 of 1 (mark 100%). That misses.", "Undoped oxides' soft modes at room temperature, in r²SCAN+rVV10, PBEsol and the LDA: 11 values are off by a mean 17%, 27% and 15%, or with signs −14%, −27% and −9% (mark 15%). That misses.", "Undoped oxides' lattice constants at room temperature, in r²SCAN+rVV10, PBEsol and the LDA: 12 values are off by a mean 0.2%, 0.3% and 1.2%, or with signs −0.2%, −0.3% and −1.2% (mark 0.5%). That passes.", "Undoped oxides' optical permittivity, which for the first method is PBEsol's on its structure, in r²SCAN+rVV10, PBEsol and the LDA: 7 values are off by a mean 15%, 16% and 15%, or with signs 15%, 16% and 15% (mark 10%). That misses.", "Undoped oxides' gaps, mostly optical ones, in HSE06, the dielectric-dependent hybrid, r²SCAN+rVV10, PBEsol and the LDA: 18 values are off by a mean 8%, 6%, 29%, 42% and 40%, or with signs −2.6%, 3.0%, −29%, −42% and −40% (mark 10%); 11 changes are off by 38%, 20%, 38%, 48% and 43% of their mean size (mark 50%); the sign is right in 10, 11, 10, 9 and 10 of 11 (mark 80%). That passes.", "A ferroelectric cell's permittivity is that of one frozen domain. So a dopant or strain that makes it more polar can lower it here, and yet raise it at room temperature, by bringing the Curie point nearer. No such permittivity has a check against measurements.", "A finer k-mesh moved a soft mode's force constant by up to 0.1 eV/Å² in rutile, anatase and SrTiO₃, which is about 3% of a permittivity of 100, and 30% of one of 1,000. Equivalent axes can differ by as much. Four cases were repeated whole on finer meshes, which moved their gaps by under 1%.", "In the first 63 repeats in Quantum ESPRESSO, with other potentials, PBEsol's 1/ε differed by a median 3%. Soft crystals differed more: KTaO₃'s permittivity was about 330 here and 2,500 there, and BaO's 109 and 75.", "A doped cell is one arrangement, and not an average over them. So the arrangement, and the cell's shape, can decide the sign of a change, and of a trend with the share.", "The learned potential slightly favours polar forms. Of the first 135 cells that were searched again from another seed, two ended lower, by 1 and 4 meV per formula unit. "], "doubts": ["Some of these results are doubtful; see the notes after them."], "static_permittivity_along_a_b_c": {"r²SCAN+rVV10": [39.0, 31.2, 34.5], "PBEsol": [34.5, 42.3, 24.2], "LDA": [40.9, 28.7, 33.8]}, "mean_static_permittivity": {"r²SCAN+rVV10": 34.9, "PBEsol": 33.7, "LDA": 34.5}, "principal_static_permittivities": {"r²SCAN+rVV10": [24.3, 37.0, 43.5], "PBEsol": [24.2, 34.5, 42.3], "LDA": [26.7, 34.5, 42.3]}, "optical_permittivity_along_a_b_c": {"PBEsol on the r²SCAN+rVV10 structure": [6.38, 5.7, 6.43], "PBEsol": [5.63, 6.34, 5.79], "LDA": [6.63, 6.15, 6.76]}, "along each form's most polarisable axis (a in r²SCAN+rVV10; b in PBEsol; a in the LDA)": {"static_permittivity's_numerical_range": {"r²SCAN+rVV10": [37.8, 40.7], "PBEsol": [41.6, 43.1], "LDA": [39.6, 42.6]}, "permittivity_between_fields_of_±1_MV_per_cm": {"r²SCAN+rVV10": 38.9, "PBEsol": 41.3, "LDA": 40.6}, "energy_stored_in_each_field_J_per_cm3": {"r²SCAN+rVV10": [1.67, 1.67], "PBEsol": [1.74, 1.74], "LDA": [1.74, 1.75]}}, "soft_mode_along_a_b_c_per_cm": {"r²SCAN+rVV10": [165, 401], "PBEsol": [49, 157, 49], "LDA": [104, 49, 260]}, "its_share_of_the_ions'_permittivity": {"r²SCAN+rVV10": [0.14, 0.33, 0.1], "PBEsol": [0.14, 0.32, 0.13], "LDA": [0.13, 0.12, 0.13]}, "the_cell's_lowest_and_highest_optical_vibration_per_cm": {"PBEsol": [49, 923]}, "gap_eV": {"r²SCAN+rVV10": 2.84, "PBEsol": 2.02, "LDA": 2.19, "HSE06": 3.8, "dielectric-dependent hybrid": 3.83}, "dielectric-dependent_hybrid's_share_of_exact_exchange": 0.162, "space_group": {"r²SCAN+rVV10": "P1, with a polar distortion", "PBEsol": "Cm, whose arrangement is itself polar", "LDA": "P1, with a polar distortion"}, "a_b_c_A": {"r²SCAN+rVV10": [3.558, 3.776, 10.55], "PBEsol": [3.855, 3.627, 10.563], "LDA": [3.446, 3.709, 10.239]}, "angles_deg": {"r²SCAN+rVV10": [100.7, 94.4, 93.3], "PBEsol": [90.0, 82.1, 90.0], "LDA": [90.1, 85.0, 88.1]}, "volume_per_formula_unit_A3": {"r²SCAN+rVV10": 34.62, "PBEsol": 36.58, "LDA": 32.58}, "what_explains_them_in_r²SCAN+rVV10": {"by_element": {"Ti": {"mean_bond_A": 1.902, "shortest_bond_A": 1.766, "coordination": 4.9, "largest_shift_A": 0.65, "mean_PBEsol_born_charge_along_a_b_c_e": [5.8, 5.0, 5.88]}, "Pb": {"mean_bond_A": 2.5, "shortest_bond_A": 2.272, "coordination": 5.8, "largest_shift_A": 0.51, "mean_PBEsol_born_charge_along_a_b_c_e": [3.52, 3.16, 3.88]}, "O": {"largest_shift_A": 1.73, "mean_PBEsol_born_charge_along_a_b_c_e": [-2.94, -2.54, -3.0]}}, "framework's_bonds": {"ideal": 45, "lost": 3, "new": 5}, "cations_on_the_sites_beside_each_anion_vacancy": ["Ti Ti Ti"], "valence_edge": {"over_the_mean_potential_at_the_oxygen_cores_eV": 122.65, "elements'_shares": {"O": 0.65, "Pb": 0.28, "Ti": 0.07}}, "conduction_edge": {"over_the_mean_potential_at_the_oxygen_cores_eV": 125.49, "elements'_shares": {"Ti": 0.95}}}, "changes": {"from": "anatase TiO₂, stress-free", "1000 over the mean static permittivity": {"r²SCAN+rVV10": 7.6, "PBEsol": 10.4, "LDA": 6.6, "methods_agree_on_the_sign": "yes"}, "the permittivity between fields of ±1 MV/cm along the most polarisable axis": {"r²SCAN+rVV10": -18.4, "PBEsol": -21.3, "LDA": -12.5, "methods_agree_on_the_sign": "yes"}, "the gap, in eV": {"r²SCAN+rVV10": 0.29, "PBEsol": -0.12, "LDA": 0.08, "HSE06": 0.11, "dielectric-dependent hybrid": 0.33, "methods_agree_on_the_sign": "no"}}, "r²SCAN+rVV10_structure": {"cell_A": [[3.439, 3.642, -0.528], [3.666, -3.87, 0.22], [0.391, 0.937, -10.501]], "fractional_positions": {"Ti": "0.9297 0.4877 0.5475; 0.4609 0.0114 0.5166; 0.2595 0.2848 0.2770; 0.2668 0.6920 0.7375; 0.7575 0.1347 0.7494; 0.8470 0.6864 0.2382; 0.4989 0.5563 0.0272", "Pb": "0.0400 0.0914 0.9939", "O": "0.9640 0.4895 0.3657; 0.0396 0.4029 0.7116; 0.9163 0.8840 0.7999; 0.1673 0.4851 0.1366; 0.3169 0.2615 0.4495; 0.4104 0.0383 0.7192; 0.1201 0.9866 0.2217; 0.1776 0.7644 0.5616; 0.3283 0.6908 0.9065; 0.6054 0.5973 0.6310; 0.7999 0.1389 0.5567; 0.7341 0.7945 0.0835; 0.6082 0.8400 0.3637; 0.6431 0.2911 0.9212; 0.6084 0.3904 0.1923"}}, "notes_on_the_results": {"doubts": ["The anatase cell ends in a different form in each functional, so their values are for different structures, in which some distances differ by about 0.9 Å or more, even at one volume.", "The anatase cell is partly rebuilt, since in r²SCAN+rVV10 its framework has 5 bonds that the ideal phase lacks.", "The anatase cell is partly rebuilt, since in PBEsol its framework has 2 bonds that the ideal phase lacks.", "The anatase cell is partly rebuilt, since in the LDA its framework has 7 bonds that the ideal phase lacks.", "The anatase cell is at the edge of what counts as that phase, since in the LDA its bonds or its shape have changed by more than the search itself allowed.", "The functionals end in different forms of the anatase cell, whose framework's bonds number 47 in r²SCAN+rVV10, 45 in PBEsol and 49 in the LDA.", "The functionals end in different space groups, which adds to their differences.", "In r²SCAN+rVV10, PBEsol and the LDA the cell is polar, so its permittivity may be a frozen ferroelectric's, and far from that at room temperature."]}, "run_times": ["a search with the learned potential PET-MAD (23 atoms): 199 s on 16 vCPUs (AMD EPYC).", "a search with the learned potential PET-MAD (23 atoms): 241 s on 32 vCPUs (AMD EPYC).", "PBEsol relaxation in VASP, 10 runs (23 atoms): 131 to 348 s each on 16 vCPUs (AMD EPYC, Intel Xeon).", "PBEsol forces on displaced atoms in VASP, 13 runs (23 atoms): 796 to 1,970 s each on 16 vCPUs (AMD EPYC, Intel Xeon).", "r²SCAN+rVV10 relaxation in VASP, 5 runs (23 atoms): 435 to 1,034 s each on 16 vCPUs (AMD EPYC, Intel Xeon).", "PBEsol permittivity and Born charges by perturbation theory in VASP, 4 runs (23 atoms): 637 to 1,311 s each on 16 vCPUs (AMD EPYC, Intel Xeon).", "r²SCAN+rVV10 forces on displaced atoms in VASP, 6 runs (23 atoms): 579 to 1,695 s each on 16 vCPUs (AMD EPYC, Intel Xeon).", "LDA relaxation in VASP, 5 runs (23 atoms): 141 to 374 s each on 16 vCPUs (AMD EPYC, Intel Xeon).", "LDA forces on displaced atoms in VASP, 6 runs (23 atoms): 177 to 991 s each on 16 vCPUs (AMD EPYC, Intel Xeon).", "r²SCAN+rVV10 relaxation under constant forces in VASP, 2 runs (23 atoms): 779 to 1,047 s each on 16 vCPUs (AMD EPYC).", "r²SCAN+rVV10 levels on a fine mesh in VASP (23 atoms): 415 s on 16 vCPUs (AMD EPYC).", "PBEsol relaxation under constant forces in VASP (23 atoms): 168 s on 16 vCPUs (AMD EPYC).", "PBEsol levels on a fine mesh in VASP, 3 runs (23 atoms): 299 to 386 s each on 16 vCPUs (AMD EPYC).", "LDA permittivity and Born charges by perturbation theory in VASP (23 atoms): 381 s on 16 vCPUs (AMD EPYC).", "LDA relaxation under constant forces in VASP, 2 runs (23 atoms): 100 to 117 s each on 16 vCPUs (AMD EPYC, Intel Xeon).", "LDA levels on a fine mesh in VASP (23 atoms): 277 s on 16 vCPUs (AMD EPYC).", "HSE06 single point in VASP, 2 runs (23 atoms): 504 to 545 s each on 32 vCPUs (AMD EPYC, Intel Xeon).", "dielectric-dependent hybrid single point in VASP (23 atoms): 407 s on 32 vCPUs (Intel Xeon).", "a relaxation with the learned potential PET-MAD (23 atoms): 57 s on 8 vCPUs (AMD EPYC)."]}